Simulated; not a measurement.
{"formula": "SrAlB3O7", "space_group": "Cmme", "property": "Seebeck coefficient against doping and temperature", "of": {"carriers": "holes"}, "method": {"name": "Boltzmann equation at a constant relaxation time, on HSE06's bands with spin–orbit coupling, as our own script fitted them to its levels and r²SCAN's", "program": "The DFT code and BoltzTraP2 26.3.1", "known_error": "In our only tests with gaps over 1 eV in r²SCAN, on three oxides and TiCoSb, whose gaps reach 2.2 eV, it fell short of all 14 measured coefficients, typically by a third."}, "notes": ["BoltzTraP2 interpolated the bands from 189 k-points that symmetry leaves distinct, and misses further points near the edges by about 1 meV.", "Each mass is that of one parabolic band with as many holes and the same conductivity or Seebeck coefficient.", "The values without an axis are for grains of all orientations side by side.", "While one sign of carrier conducts, the coefficient depends on how the relaxation time changes with energy, and not on its length. The second set of values has scattering in proportion to the density of states, which in doped crystals missed measurements by more, nearly always falling short, and sometimes had the wrong sign.", "Doping only moves the Fermi level in the static crystal's bands, which is crude at 10²¹ per cm³. Phonon drag and polarons are left out, and whether the crystal can be so doped or so heated isn't calculated.", "The remaining notes are on the crystal's structure and ground state.", "The gap in r²SCAN is typically 20 to 30% too narrow, by our tests."], "caution": "Some of these results are doubtful; see the notes after them.", "values": {"net_doping_per_cm3": [1e+18, 1e+19, 1e+20, 1e+21], "seebeck_coefficient_microvolt_per_K": {"300 K": [644, 447, 260, 122], "600 K": [765, 566, 370, 186], "900 K": [816, 618, 420, 226]}, "seebeck_coefficient_with_scattering_by_density_of_states_microvolt_per_K": {"300 K": [547, 350, 163, 35], "600 K": [667, 469, 274, 103], "900 K": [736, 538, 340, 153]}, "seebeck_coefficient_by_axis_microvolt_per_K": {"a": {"300 K": [640, 443, 256, 122], "600 K": [761, 562, 366, 182], "900 K": [809, 610, 412, 218]}, "b": {"300 K": [652, 455, 269, 120], "600 K": [778, 580, 384, 203], "900 K": [851, 652, 455, 266]}, "c": {"300 K": [664, 467, 280, 126], "600 K": [778, 580, 383, 196], "900 K": [830, 632, 434, 240]}}, "conductivity_over_relaxation_time_1e18_per_ohm_m_s": {"300 K": [0.016, 0.16, 1.6, 12], "600 K": [0.011, 0.11, 1.1, 9.7], "900 K": [0.0081, 0.081, 0.8, 7.4]}, "conductivity_over_relaxation_time_by_axis_1e18_per_ohm_m_s": {"a": {"300 K": [0.039, 0.39, 3.7, 29], "600 K": [0.026, 0.26, 2.5, 22], "900 K": [0.018, 0.18, 1.8, 17]}, "b": {"300 K": [0.0039, 0.039, 0.38, 3.2], "600 K": [0.0029, 0.028, 0.28, 2.5], "900 K": [0.0023, 0.023, 0.23, 2.2]}, "c": {"300 K": [0.006, 0.06, 0.59, 5.5], "600 K": [0.0047, 0.047, 0.46, 4.2], "900 K": [0.0036, 0.036, 0.36, 3.4]}}, "fermi_level_below_the_valence_band_top_eV": {"300 K": [-0.12, -0.06, 0.0, 0.09], "600 K": [-0.33, -0.21, -0.09, 0.05], "900 K": [-0.56, -0.38, -0.2, -0.01]}, "conductivity_mass_in_electron_masses": {"300 K": [1.7, 1.7, 1.8, 2.3], "600 K": [2.5, 2.5, 2.6, 2.9], "900 K": [3.5, 3.5, 3.5, 3.8]}, "seebeck_mass_in_electron_masses": {"300 K": [3.2, 3.2, 3.4, 4.6], "600 K": [4.1, 4.1, 4.1, 4.3], "900 K": [4.0, 4.0, 4.0, 4.0]}, "highest_power_factor_over_relaxation_time_1e10_W_per_m_K2_s": {"300 K": 19, "600 K": 34, "900 K": 38}, "doping_at_that_power_factor_per_cm3": {"300 K": 1e+21, "600 K": 1e+21, "900 K": 1e+21}, "seebeck_coefficient_at_that_power_factor_microvolt_per_K": {"300 K": 124, "600 K": 186, "900 K": 226}, "gap_of_these_bands_eV": 7.43}, "structure": {"cell": {"a": 8.089, "b": 11.849, "c": 4.41}, "sites": [["Sr", "4e", 0.25, 0.25, 0], ["Al", "4c", 0, 0, 0], ["B", "4b", 0.25, 0, 0.5], ["B", "8m", 0, 0.1353, 0.4629], ["O", "4g", 0, 0.25, 0.3462], ["O", "8m", 0, 0.1282, 0.7779], ["O", "16o", 0.145, 0.072, 0.304]], "relaxed_in": "r²SCAN", "starting_structure": "a guess, made by putting other elements into another crystal's structure, and relaxing or resizing it with learned potentials"}, "ground_state": {"method": "r²SCAN", "program": "dft", "energy_above_hull_meV_per_atom": 0, "magnetic_order": "none"}, "notes_on_the_results": {"notes": ["The bands are r²SCAN's, corrected by a fit to HSE06's own levels at 38 k-points. Near the edges the fit misses a point that is left out of it by about 4 meV, on average.", "The bands have a gap of 7.43 eV, against a gap of 6.20 eV in r²SCAN with spin–orbit coupling.", "Within 0.3 eV of their top, the valence bands have maxima at Γ (one valley), at the zone-boundary point k = (0, 0, 0.5) (one valley, 0.08 eV lower), at a point near k = (0, 0, 0.38) (2 valleys, 0.17 eV lower), at the zone-boundary point k = (0, 1, 0.5) (one valley, 0.18 eV lower) and further off at other points. Here k is in the reciprocal axes of the conventional cell. Valleys with a barrier of under 15 meV between them count as one.", "The highest power factor is sought among the dopings of 10¹⁷ to 10²¹ per cm³ that give the coefficient the carriers' own sign, and leave the Fermi level within 0.5 eV of the gap. At 600 and 900 K it is still rising at one of those limits."]}, "run_times": {"this_property": ["r²SCAN+SOC single point with band energies, 6 runs (24 atoms, 54 k-points): from 13 s (bands at 8 k-points) to 38 s (bands at 64 k-points) on 16 vCPUs (AMD EPYC), summing to 2.2 min.", "Gaussian-process model of a hybrid's correction to the bands, 3 runs: 1 to 2 s each on 4 vCPUs (AMD EPYC), summing to 5 s.", "HSE06+SOC single point with band energies, 2 runs (24 atoms, 16 k-points, light settings): 81 s (bands at 12 k-points) and 1.7 min (bands at 18 k-points) on 16 vCPUs (AMD EPYC).", "BoltzTraP2, band interpolation and Boltzmann transport (24 atoms, 14 bands, 189 irreducible k-points): 5 s on 4 vCPUs (AMD EPYC).", "BoltzTraP2, band interpolation and search for valleys (24 atoms, 14 bands, 189 irreducible k-points): 3 s on 4 vCPUs (AMD EPYC).", "Together these used 85 vCPU-minutes."]}}